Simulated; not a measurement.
{"formula": "Pd2GeSi", "space_group": "Pmn2_1", "property": "Bader charges", "method": {"name": "r²SCAN, with Bader's analysis of the density", "program": "our DFT code", "known_error": "In our tests on over 100 crystals, our DFT code's and VASP's mean charges of an element differed by 0.01 e in the median, and by about 0.3 e at most, in perchlorates, where our DFT code's match a calculation with all the electrons."}, "notes": ["Sites are numbered by element in the order of the structure's list, and are given only where an element's atoms differ by 0.05 e or more.", "A Bader charge is not an oxidation state: in a salt it's usually smaller, and in an alloy it also counts how the atoms share the space.", "Our own script averages the atoms' charges, and gives any maximum of the density on a bond between two like atoms of a non-metal or metalloid to those atoms.", "Electrons between the atoms, as in an electride, count as an atom's unless the density has a maximum there."], "values": {"mean_charges_e": {"Pd": -0.49, "Ge": 0.33, "Si": 0.65}, "charges_of_unlike_sites_e": {"Pd1": -0.45, "Pd2": -0.53}, "mean_basin_volumes_Å3": {"Pd": 16.9, "Ge": 15.1, "Si": 12.9}}, "structure": {"cell": {"a": 3.493, "b": 5.707, "c": 6.199}, "sites": [["Pd", "2a", 0, 0.2358, 0], ["Pd", "2a", 0, 0.7576, 0.1181], ["Ge", "2a", 0, 0.5683, 0.7357], ["Si", "2a", 0, 0.0681, 0.3858]], "relaxed_in": "r²SCAN", "starting_structure": "a calculated one from the Open Quantum Materials Database"}, "ground_state": {"method": "r²SCAN", "program": "our DFT code", "energy_above_hull_meV_per_atom": 52, "magnetic_order": "none"}, "run_times": {"this_property": ["Our DFT code, r²SCAN single point with Bader charges (8 atoms, 672 k-points): 46 s on 4 vCPUs (AMD EPYC)."]}}